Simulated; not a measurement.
{"formula": "Sr2SiO4", "space_group": "P2_1/c", "property": "point defect", "of": {"defect": "O vacancy", "site": ["O", "4e", 0.155, 0.6773, 0.6411]}, "method": {"name": "r²SCAN supercell at one k-point, searched from several starting structures in PBEsol, corrected for its size, and set against HSE06's band edges, with the energies of the states that are stable or nearly so from a larger supercell of 252 atoms", "program": "VASP 6.6.1, with our DFT code for the band edges and the permittivity, and pydefect 0.10.1 for the correction", "known_error": "Seven anion vacancies' levels were 0.6 eV from measured ones on average; formation energies were 0.5 eV off for Schottky and Frenkel pairs, nearly all in halides, and a like calculation of neutral oxygen vacancies was 0.8 eV off; those tests had no larger supercell."}, "notes": ["Only the nearest neighbours are listed, so longer bonds may be left out. An element's sites are numbered in the order in which the structure lists them. HSE06 often makes so wide a gap too narrow, by a few tenths of an eV or, in the widest, by over 2 eV, so levels may lie further from one edge or both than is given, and one just inside the true gap may be missed. The edges' error also passes into the formation energies of charged states, and of those with a shallow or localised carrier.", "The remaining notes are on the crystal's structure and ground state.", "The gap in r²SCAN is typically 20 to 30% too narrow, by our tests."], "caution": "Some of these results are doubtful; see the notes after them.", "values": {"host_band_gap_eV": 6.34, "stable_charges": [2, 0], "further_charges_may_be_stable": true, "transition_levels": [{"charges": "+2/0", "above_valence_band_eV": 3.47, "below_conduction_band_eV": 2.86}], "formation_energy_with_fermi_level_at_valence_band_top_eV": {"+2": -6.0, "+1": -2.23, "0": 0.94}, "formation_energy_with_fermi_level_in_mid_gap_eV": 0.33, "growth_for_these_energies": {"favours_the_defect": "most", "chemical_potentials_from_elements_at_0_K_eV": {"O": -5.34}, "in_equilibrium_with": ["solid SrO from the Materials Project", "solid SrSi from the Materials Project"]}, "opposite_growth": {"chemical_potentials_from_elements_at_0_K_eV": {"O": -1.1}, "in_equilibrium_with": ["O₂ gas at 1000 K and 1 bar"], "adds_to_formation_energy_eV": 4.24}, "capture_of_a_carrier": {"charge_before": 0, "captures": "hole", "zero_phonon_line_eV": 3.17, "relaxation_energy_eV": 1.34, "mean_phonon_energy_meV": 66, "huang_rhys_factor": 20.3, "classical_barrier_to_nonradiative_capture_eV": 0.63, "emission_peak_if_radiative_eV": 1.84, "emission_width_at_300_K_eV": 0.76}}, "structure": {"cell": {"a": 5.672, "b": 7.089, "c": 11.007, "beta": 117.84}, "sites": [["Sr", "4e", 0.0296, 0.0004, 0.3026], ["Sr", "4e", 0.3135, 0.1579, 0.0767], ["Si", "4e", 0.3394, 0.7212, 0.0812], ["O", "4e", 0.155, 0.6773, 0.6411], ["O", "4e", 0.2428, 0.6817, 0.4291], ["O", "4e", 0.2908, 0.0042, 0.5699], ["O", "4e", 0.3459, 0.2307, 0.8222]], "relaxed_in": "r²SCAN", "starting_structure": "a calculated one from the Materials Project"}, "ground_state": {"method": "r²SCAN", "program": "our DFT code", "energy_above_hull_meV_per_atom": 0, "magnetic_order": "none"}, "notes_on_the_results": {"notes": ["Charges from +2 to 0 were calculated, in a supercell of 112 atoms whose images lie 12.1 Å apart. There, at one mean-value k-point, away from Γ, VASP relaxed 17 defect structures with PBEsol, and then, with r²SCAN, the best at each charge that the defect held. A relaxation stops, often at its first step in the second functional, once it is predicted to gain under 4 meV more in the first or 8 meV in the second, and that gain is counted. One that runs out of steps may have up to 50 meV left. The size correction (after Kumagai and Oba) uses a static permittivity of 9.8 to 14.8 by axis. Each of three sites of O had its own search through the charges. The numbers here are for the site O1, on which the defect costs least in r²SCAN, to within 0.1 eV, in mid-gap. Of the four sites that O has, only three were calculated.", "Aligned by the mean electrostatic potential, HSE06's valence-band top lies 0.79 eV below r²SCAN's, and its conduction-band bottom 0.13 eV above r²SCAN's, whose gap is 5.41 eV with the supercell's settings. Unless it is said below, a deep level stays put while those edges move, so its depth changes by that edge's shift.", "With r²SCAN, VASP also relaxed the states that are stable or nearly so in a larger supercell, of 252 atoms whose images lie 15.3 Å apart, and corrected them likewise. That changed their energies by +0.09 eV at +2, −0.01 eV at +1 and 0.00 eV at 0. The results include those changes, while the structures, the relaxation that follows a capture and any other state's energy are the first cell's. Counting from the valence-band top, the first cell alone gave (+2/0) at 3.52 eV.", "The level (+2/0) takes more than one electron at once (negative U), and there the charge +1 lies 0.30 eV higher.", "At a charge of +2, one O atom nearby moves 1.0 Å towards the site, and then has 2 Si at 1.72 to 1.77 Å and 2 Sr at 2.59 Å, while one other O atom moves 0.7 Å towards the site. At a charge of 0, its nearest Si (at first 1.64 Å away) moves about 0.15 Å inwards.", "At a charge of 0 the defect can capture a hole from the valence-band top, which frees 3.17 eV. The atoms then move, by 3.0 amu^½ Å in mass-weighted distance, and give 1.34 eV to phonons, so the emission peaks at 1.84 eV. Of that relaxation, 0.41 eV is the correction for the cell's size, mostly for the ions' polarisation beyond it. The motion and its forces are only those within the cell. By the forces that set off that motion, the phonons' mean energy is 66 meV, and so the Huang–Rhys factor is 20. That makes the band 0.70 eV wide at half its height in the cold, and 0.76 eV at 300 K. The two states' parabolas cross 0.63 eV up, which is the classical barrier to capture without light. Any error in HSE06's gap passes into these energies. This capture is at the level (+1/0), 3.17 eV above the valence-band top and 3.16 eV below the conduction-band bottom. That isn't among the levels above, since the state at a charge of +1 misses being stable by 0.30 eV where it comes nearest. In that state, with one unpaired electron and 82% of the atoms' spin on one Si and three O, its nearest Si (at first 1.64 Å away) moves by under 0.05 Å on average. Stiff modes rule the phonons' mean energy, so the Huang–Rhys factor is a lower bound. The hole is taken from its band's edge, though by this method it first traps itself in this crystal, by 1.06 eV, which would lower the zero-phonon line by as much. In our tests in GaN, this method's emission peaks were 0.15 to 0.9 eV too low.", "No run was made at a negative charge, since the search stops where PBEsol shows no level of the defect's own for more electrons, so such a state isn't ruled out.", "The levels on the other sites are only for information, and are from r²SCAN's energies in the first supercell, counted from HSE06's valence-band top. On O4 it costs 0.66 eV more in mid-gap, and has (+2/0) at 3.16 eV. On O3 it costs 0.38 eV more in mid-gap, and has (+2/+1) at 2.39 eV; (+1/0) at 3.24 eV. Another site is within 0.1 eV of the cheapest somewhere in the gap, and its donor and deepest levels may differ from the reported site's by over 0.25 eV, so the real crystal may have both sites' levels.", "O₂ is taken as no richer than at 1000 K and 1 bar, and all else is at 0 K. With the Fermi level less than 3.00 eV above the valence-band top its energy is below zero, so it would form until it had pushed the Fermi level back."]}, "run_times": {"this_property": ["Our DFT code, r²SCAN single point (28 atoms, 24 k-points): 17 s on 4 vCPUs (AMD EPYC).", "Our DFT code, HSE06 single point with band energies (28 atoms, 18 k-points, bands at 6 k-points): 2.5 min on 16 vCPUs (AMD EPYC).", "Our DFT code, r²SCAN single point with band energies (28 atoms, 48 k-points, bands at 4 k-points): 12 s on 16 vCPUs (AMD EPYC).", "Our DFT code, r²SCAN DFPT Γ-point phonons, permittivity and Born charges with their ground state (28 atoms, 24 k-points, further k-points of its own for the field's response): 69 s on 16 vCPUs (AMD EPYC).", "pydefect, finite-size charge corrections, 22 runs: 2 to 4 s each on 4 vCPUs, summing to 61 s.", "Its runs, timed or not, include those on the perfect crystal, and any on an element, but not those behind its hull of competing phases."]}}